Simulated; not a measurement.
{"formula": "SrAgBiF6", "space_group": "P4_2nm", "property": "large polarons", "method": {"name": "r²SCAN, by Fröhlich's model and Feynman's solution of it, from the band masses, the Born charges and the vibrations at Γ", "program": "dft", "known_error": "In our tests on six simple semiconductors and halides, the electrons' coupling lay within 20% of the value that follows from measurements in five (listed by Devreese, arXiv:cond-mat/0004497) and was half of it in CuCl (whose measured phonon we took from memory), and holes, edges of d or f bands and compounds of Pb, Bi or Po weren't tested."}, "notes": ["Spin–orbit coupling is left out. Where an edge is made of the levels of Bi, other than s levels, it can change that carrier's mass severalfold, and the other values change with the mass.", "Masses are in electron masses, at the polar phonons' energy from each band edge, and α is the Fröhlich coupling. The model leaves out short-range forces, which can trap a carrier whatever its α.", "Here k is in the reciprocal vectors of the cell that is given.", "The remaining notes are on the crystal's structure and ground state.", "r²SCAN puts Cu's and Ag's filled d levels too high, so such a compound's gap is typically 1 to 2 eV too narrow, and can close.", "With spin–orbit coupling a gap in r²SCAN is usually too narrow, so it needn't be nearer the real one than the gap without."], "caution": "Some of these results are doubtful; see the notes after them.", "structure": {"cell": {"a": 5.406, "c": 11.425}, "sites": [["Ag", "2a", 0, 0, 0], ["Sr", "2a", 0, 0, 0.3338], ["Bi", "2a", 0, 0, 0.664], ["F", "4c", 0.1889, 0.1889, 0.5061], ["F", "4c", 0.1871, 0.1871, 0.8155], ["F", "4c", 0.2047, 0.2047, 0.1731]], "relaxed_in": "r²SCAN", "starting_structure": "a calculated one from the Alexandria database"}, "values": {"electron_frohlich_coupling": null, "electron_polaron_binding_meV": null, "electron_polaron_mass_m_e": null, "hole_frohlich_coupling": null, "hole_polaron_binding_meV": null, "hole_polaron_mass_m_e": null, "mean_longitudinal_polar_phonon_meV": null}, "ground_state": {"method": "r²SCAN", "program": "dft", "energy_above_hull_meV_per_atom": 107, "magnetic_order": "none"}, "notes_on_the_results": {"notes": ["A vibration at Γ is imaginary, at 49i cm⁻¹, so the crystal would distort. That vibration's kinetic energy is 60% F and 32% Bi.", "ε∞ is 2.49. What follows is for the undistorted crystal, and leaves out any vibration that stays imaginary with the long wave's own field. By the others, 1/ε∞ − 1/ε₀, as a mean over directions, is 0.305. The longitudinal polar modes that screen most lie between 11 and 52 meV. One mean stands for them only roughly. Of all this, only ε∞ counts as a value.", "Electrons, at a point near k = (0.5, 0.06, 0.5): the conductivity mass is 2.2, and α uses ⟨√m⟩² = 2.4. Summed over the polar modes, α is 9.29, and with a mean phonon of 38 meV the length √(ħ/2mω) is 6.6 Å. The polaron is bound by 453 meV, and its mass is 230. The polaron's binding and mass are unsure, since so strongly coupled a carrier may well trap itself and hop, which a large polaron's model doesn't describe. Another valley at Γ, 0.07 eV further from the gap, is left out. None of these numbers for the electrons counts as a value, since the crystal would distort.", "Holes, at A: the conductivity mass is 13, and α uses ⟨√m⟩² = 17. Summed over the polar modes, α is 25.38, and with a mean phonon of 37 meV the length √(ħ/2mω) is 2.5 Å. The polaron is bound by 2630 meV, and its mass is 150000. By direction and band, the masses run from about 6.1 to 24 or more, so one mass stands for them only roughly. The polaron's binding and mass are unsure, since so strongly coupled a carrier may well trap itself and hop, which a large polaron's model doesn't describe. None of these numbers for the holes counts as a value, since the crystal would distort."]}, "run_times": {"this_property": ["r²SCAN DFPT Γ-point phonons, permittivity and Born charges with their ground state (18 atoms, 32 k-points, further k-points of its own for the field's response): 46 s on 16 vCPUs (Intel Xeon).", "r²SCAN single point with band energies, 2 runs (18 atoms, 32 k-points): 13 s (bands at 98 k-points) and 25 s (bands at 49 k-points) on 16 vCPUs.", "r²SCAN single point with band energies, 3 runs (18 atoms, 32 k-points, bands at 3 k-points): 12 to 14 s each on 4 vCPUs (Intel Xeon), summing to 39 s.", "Together these used 25 vCPU-minutes."]}}